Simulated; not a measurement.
{"formula": "Pb10O4(BO3)3I3", "space_group": "Cc", "property": "orbital make-up of the electronic states", "method": {"name": "r²SCAN, with Löwdin's projections of the states", "program": "our DFT code", "known_error": "In our tests on 61 crystals, our DFT code and VASP agreed within 0.05 eV on a centre and 1 point on a share nine times in ten, but another choice of orbitals often changes a share by 10 to 60% of itself, and typically moves a centre by 0.1 eV, or by 0.3 for an early metal's d and 0.7 for a metal's p."}, "notes": ["Our DFT code projects the states on free atoms' orbitals, made orthogonal by Löwdin's method, and our own script averages over energy, so counts and shares are approximate.", "A shell's centre is the mean energy of the middle 80% of its filled states, over all its element's atoms, and its marks are the means around their 10% and 90% points. Its count includes its share of the bonds, so a formally empty shell has one too.", "What a shell has below the lowest energy that is counted, as in the 2s bands of N, O and F, is left out, so its count can be short.", "Energies are from the valence-band top, and states are counted down to −12 eV, or −17 for Pb 6s. A shell may have gaps between its marks, so its centre is a mean and needn't be a level. Weight in a distant band can pull a mark far out, and the centre too.", "The shares of the highest filled and the lowest empty state are means over any states that are degenerate with them. Those within 0.3 eV can differ, since a flatter band nearby can outweigh that state.", "The rest of the states lies in shells that aren't named, such as most elements' outer s, or in no orbital, as between the atoms.", "These states are calculated without spin–orbit coupling, which would split I 5p and Pb 6p.", "The remaining notes are on the crystal's structure and ground state.", "The gap in r²SCAN is typically 20 to 30% too narrow, by our tests.", "With spin–orbit coupling a gap in r²SCAN is usually too narrow, so it needn't be nearer the real one than the gap without."], "caution": "The crystal's structure or ground state is in some doubt; see the notes after the results.", "structure": {"cell": {"a": 16.91, "b": 9.132, "c": 17.2, "beta": 115.8}, "sites": [["Pb", "4a", 0, 0.0266, 0], ["Pb", "4a", 0.0603, 0.4706, 0.7936], ["Pb", "4a", 0.112, 0.3203, 0.598], ["Pb", "4a", 0.1708, 0.0317, 0.8902], ["Pb", "4a", 0.183, 0.2535, 0.2318], ["Pb", "4a", 0.2559, 0.3537, 0.4518], ["Pb", "4a", 0.2971, 0.3353, 0.829], ["Pb", "4a", 0.3696, 0.2508, 0.0576], ["Pb", "4a", 0.388, 0.0422, 0.4056], ["Pb", "4a", 0.4342, 0.3377, 0.6867], ["B", "4a", 0.0276, 0.2526, 0.3884], ["B", "4a", 0.0812, 0.0854, 0.7088], ["B", "4a", 0.4743, 0.0881, 0.592], ["O", "4a", 0.0159, 0.3611, 0.1768], ["O", "4a", 0.0361, 0.2088, 0.4692], ["O", "4a", 0.0362, 0.1281, 0.6232], ["O", "4a", 0.0733, 0.0568, 0.2333], ["O", "4a", 0.0945, 0.3234, 0.3798], ["O", "4a", 0.1344, 0.182, 0.7697], ["O", "4a", 0.1969, 0.4644, 0.3169], ["O", "4a", 0.2539, 0.1524, 0.3647], ["O", "4a", 0.3045, 0.1418, 0.927], ["O", "4a", 0.3659, 0.442, 0.9638], ["O", "4a", 0.4248, 0.1816, 0.5272], ["O", "4a", 0.4499, 0.2751, 0.8181], ["O", "4a", 0.483, 0.0575, 0.0737], ["I", "4a", 0.1544, 0.353, 0.0073], ["I", "4a", 0.273, 0.048, 0.638], ["I", "4a", 0.3992, 0.35, 0.2862]], "relaxed_in": "r²SCAN", "starting_structure": "a measured one from the Crystallography Open Database"}, "values": {"filled_shells": {"Pb 6s": {"electrons_per_atom": 1.8, "centre_eV": -5.78, "lower_mark_eV": -7.8, "upper_mark_eV": -0.7}, "Pb 6p": {"electrons_per_atom": 1.1, "centre_eV": -2.69, "lower_mark_eV": -6.1, "upper_mark_eV": -0.8}, "B 2p": {"electrons_per_atom": 1.0, "centre_eV": -4.65, "lower_mark_eV": -6.8, "upper_mark_eV": -3.0}, "O 2p": {"electrons_per_atom": 4.9, "centre_eV": -2.86, "lower_mark_eV": -6.4, "upper_mark_eV": -0.8}, "I 5p": {"electrons_per_atom": 5.4, "centre_eV": -1.05, "lower_mark_eV": -2.6, "upper_mark_eV": -0.2}}, "shares_within_0.3_eV_of_the_valence_band_top_percent": {"O 2p": 41, "I 5p": 35, "Pb 6s": 16, "Pb 6p": 7, "the rest": 1}, "shares_within_0.3_eV_of_the_conduction_band_bottom_percent": {"Pb 6p": 75, "O 2p": 6, "Pb 6s": 2, "I 5p": 2, "the rest": 14}, "shares_of_the_highest_filled_state_percent": {"O 2p": 52, "I 5p": 23, "Pb 6s": 17, "Pb 6p": 7, "the rest": 2}, "shares_of_the_lowest_empty_state_percent": {"Pb 6p": 77, "O 2p": 5, "Pb 6s": 1, "I 5p": 1, "the rest": 16}}, "ground_state": {"method": "r²SCAN", "program": "our DFT code", "energy_above_hull_meV_per_atom": 4, "magnetic_order": "none"}, "notes_on_the_results": {"notes": ["The remaining notes are on the crystal's structure and ground state.", "The ground state's band edges weren't searched for again with spin–orbit coupling, so its gap with that may be too wide."]}, "run_times": {"this_property": ["Our DFT code, r²SCAN single point with density of states (58 atoms, 4×4×4 k-mesh, 7×7×7 k-mesh for the density of states): 17 min on 16 vCPUs (AMD EPYC)."]}}